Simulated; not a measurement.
{"formula": "HfZrSeS5", "space_group": "Pm", "property": "phonon spectrum", "method": {"name": "harmonic phonons by finite displacements in r²SCAN+rVV10", "program": "The DFT code for the forces and phonopy 4.13 for the interpolation, with our own scripts for the force constants and sums", "known_error": "In our tests of r²SCAN on insulators without moments, the highest optical frequency at Γ, without any longitudinal shift, was typically 1.3% from the measured one (91 crystals) and the entropy at 298 K 1.2% (62), with nine in ten within about 6 and 4%, but one soft polar mode was 30% too low."}, "notes": ["The force constants are from frozen waves at 8 distinct wavevectors, on a superlattice that is at least 7 Å across.", "The LO–TO splitting is from Born charges and ε∞ found by perturbation theory with r²SCAN.", "The optical frequencies at Γ are without the shift of the longitudinal modes.", "The sums over the modes are given whether or not the crystal survives to each temperature, and leave out anharmonicity and thermal expansion.", "An instability between the calculated wavevectors could be missed, as could a weak one to a uniform strain.", "The Debye temperature is that of a Debye spectrum with the same mean frequency, and can lie far from the usual one, which rests on the sound waves.", "The dispersion's lines are in the reciprocal axes of the conventional cell, and run from Γ up to the wave that doubles the primitive cell. A point with * is interpolated, which is least sure for the lowest branches, and can make a real mode imaginary. At ζ = 0 the longitudinal modes have their shift for that direction. On a superlattice under 10 Å across, a low mode with * can be off by half or more, as one was in our test of HfVGe.", "Wavevectors q are in the reciprocal axes of the conventional cell.", "The values leave out spin–orbit coupling.", "The remaining notes are on the crystal's structure and ground state.", "The gap in r²SCAN+rVV10 is typically 20 to 30% too narrow, by our tests."], "caution": "Some of these results are doubtful; see the notes after them.", "structure": {"cell": {"a": 5.131, "b": 3.636, "c": 9.22, "beta": 97.88}, "sites": [["Hf", "1a", 0, 0, 0], ["Zr", "1b", 0.4267, 0.5, 0.6975], ["Se", "1a", 0.1695, 0, 0.504], ["S", "1a", 0.4755, 0, 0.9024], ["S", "1a", 0.6064, 0, 0.5358], ["S", "1b", 0.246, 0.5, 0.1679], ["S", "1b", 0.8415, 0.5, 0.171], ["S", "1b", 0.9516, 0.5, 0.7989]], "relaxed_in": "r²SCAN+rVV10", "starting_structure": "a calculated one, made by putting other elements into a structure from the Materials Project or the Crystallography Open Database and relaxing it with the learned potential PET-OMat"}, "values": {"has_imaginary_modes": false, "highest_frequency_cm-1": 537, "optical_frequencies_at_gamma_cm-1": [69, 77, 99, 100, 114, 117, 130, 205, 206, 214, 239, 240, 246, 255, 259, 271, 316, 325, 344, 416, 529], "highest_longitudinal_frequency_at_gamma_cm-1": 531, "frequencies_at_zone_boundary_cm-1": {"q = (0, 0, 1/2)": [15, 24, 40, 65, 73, 98, 100, 112, 117, 127, 205, 207, 215, 239, 240, 247, 253, 264, 272, 316, 325, 353, 418, 531], "q = (1/2, 0, 1/2)": [60, 65, 66, 81, 108, 114, 117, 131, 142, 157, 201, 218, 224, 233, 235, 247, 262, 269, 290, 295, 332, 337, 441, 537], "q = (1/2, 0, 0)": [61, 64, 73, 75, 105, 117, 117, 129, 142, 156, 201, 218, 225, 233, 235, 246, 264, 270, 290, 295, 332, 337, 441, 537], "q = (0, 1/2, 1/2)": [72, 89, 93, 95, 108, 118, 140, 151, 188, 196, 223, 226, 230, 240, 256, 263, 282, 290, 296, 304, 314, 321, 406, 522], "q = (0, 1/2, 0)": [72, 89, 93, 95, 106, 118, 141, 154, 186, 196, 223, 226, 230, 242, 254, 263, 282, 290, 296, 304, 314, 321, 406, 522], "q = (1/2, 1/2, 0)": [91, 109, 112, 112, 136, 139, 150, 156, 205, 207, 221, 232, 237, 247, 249, 254, 262, 271, 305, 311, 326, 327, 433, 529], "q = (1/2, 1/2, 1/2)": [92, 108, 112, 112, 133, 140, 152, 159, 205, 206, 222, 232, 237, 246, 249, 255, 262, 271, 305, 311, 326, 327, 432, 529]}, "dispersion_cm-1": {"(ζ, 0, 0)": {"ζ = 0": [0, 0, 0, 69, 77, 99, 100, 114, 117, 130, 205, 209, 214, 239, 240, 247, 257, 262, 289, 316, 326, 345, 419, 529], "ζ = 1/8*": [14, 19, 38, 76, 77, 103, 103, 119, 121, 129, 205, 211, 215, 238, 240, 247, 256, 264, 290, 317, 320, 346, 422, 530], "ζ = 1/4*": [35, 37, 68, 73, 93, 109, 111, 123, 130, 137, 204, 215, 216, 236, 238, 247, 258, 268, 291, 309, 322, 345, 430, 533], "ζ = 3/8*": [52, 56, 69, 81, 102, 115, 115, 126, 139, 151, 202, 217, 222, 234, 236, 247, 261, 271, 290, 299, 328, 341, 438, 536], "ζ = 1/2": [61, 64, 73, 75, 105, 117, 117, 129, 142, 156, 201, 218, 225, 233, 235, 246, 264, 270, 290, 295, 332, 337, 441, 537]}, "(0, ζ, 0)": {"ζ = 0": [0, 0, 0, 69, 78, 99, 100, 113, 118, 130, 206, 214, 216, 240, 246, 255, 259, 271, 304, 316, 325, 344, 416, 529], "ζ = 1/8*": [22, 28, 66, 69, 91, 99, 108, 126, 129, 142, 206, 222, 226, 239, 247, 251, 261, 269, 303, 317, 323, 339, 414, 528], "ζ = 1/4*": [53, 58, 72, 93, 105, 112, 124, 128, 166, 182, 202, 233, 236, 240, 244, 247, 268, 272, 300, 316, 320, 330, 410, 525], "ζ = 3/8*": [71, 82, 83, 98, 104, 113, 139, 149, 185, 198, 213, 228, 233, 239, 249, 259, 276, 284, 297, 309, 316, 324, 407, 523], "ζ = 1/2": [72, 89, 93, 95, 106, 118, 141, 154, 186, 196, 223, 226, 230, 242, 254, 263, 282, 290, 296, 304, 314, 321, 406, 522]}, "(0, 0, ζ)": {"ζ = 0": [0, 0, 0, 69, 77, 99, 100, 113, 117, 130, 205, 206, 214, 239, 240, 246, 255, 263, 271, 316, 325, 353, 418, 531], "ζ = 1/8*": [5, 9, 14, 68, 77, 99, 100, 113, 117, 130, 205, 206, 214, 239, 240, 246, 255, 263, 271, 316, 325, 353, 418, 531], "ζ = 1/4*": [10, 16, 27, 67, 75, 99, 100, 112, 117, 128, 205, 207, 214, 239, 240, 246, 254, 263, 272, 316, 325, 353, 418, 531], "ζ = 3/8*": [14, 22, 36, 65, 74, 98, 100, 112, 117, 127, 205, 207, 215, 239, 240, 247, 253, 264, 272, 316, 325, 353, 418, 531], "ζ = 1/2": [15, 24, 40, 65, 73, 98, 100, 112, 117, 127, 205, 207, 215, 239, 240, 247, 253, 264, 272, 316, 325, 353, 418, 531]}}, "density_of_states": {"bin_width_cm-1": 40, "percent_of_modes": [1, 6, 17, 12, 4, 17, 17, 11, 6, 0, 4, 0, 0, 4]}, "mean_frequency_cm-1": 221, "mean_frequency_by_element_cm-1": {"Hf": 129, "Zr": 192, "Se": 146, "S": 261}, "debye_temperature_of_the_mean_frequency_K": 424, "widest_gap_cm-1": 81, "branch_groups": [{"branches": 22, "range_cm-1": [0, 353], "kinetic_energy_percent": {"S": 60, "Hf": 14, "Zr": 13, "Se": 13}}, {"branches": 1, "range_cm-1": [406, 441], "kinetic_energy_percent": {"S": 78, "Se": 19}}, {"branches": 1, "range_cm-1": [522, 537], "kinetic_energy_percent": {"S": 100}}], "zero_point_energy_meV_per_atom": 41.1, "vibrational_free_energy_meV_per_atom": {"50 K": 41, "100 K": 38, "200 K": 23, "298 K": -2, "600 K": -119, "1000 K": -333}, "vibrational_entropy_J_per_K_mol_atoms": {"50 K": 2.5, "100 K": 8.5, "200 K": 19.9, "298 K": 28.4, "600 K": 44.8, "1000 K": 57.3}, "isochoric_heat_capacity_J_per_K_mol_atoms": {"50 K": 5.2, "100 K": 12.6, "200 K": 19.9, "298 K": 22.3, "600 K": 24.2, "1000 K": 24.7}, "isochoric_specific_heat_at_298_K_J_per_g_K": 0.351, "mean_on_site_force_constant_N_per_m": {"Hf": 228, "Zr": 234, "Se": 136, "S": 151}, "rms_displacement_along_one_axis_at_298_K_Å": {"Hf": 0.08, "Zr": 0.08, "Se": 0.099, "S": 0.095}, "rms_displacement_along_one_axis_at_0_K_Å": {"Hf": 0.031, "Zr": 0.036, "Se": 0.044, "S": 0.051}, "rms_displacement_by_axis_at_298_K_Å": {"Hf": {"a": 0.087, "b": 0.066, "c": 0.086}, "Zr": {"a": 0.083, "b": 0.068, "c": 0.087}, "Se": {"a": 0.101, "b": 0.098, "c": 0.102}, "S": {"a": 0.091, "b": 0.095, "c": 0.099}}}, "ground_state": {"method": "r²SCAN+rVV10", "program": "dft", "energy_above_hull_meV_per_atom": 10, "magnetic_order": "none"}, "notes_on_the_results": {"notes": ["The zone's boundary is listed only where a wave doubles the cell. The softest mode there has 37% of its kinetic energy on Hf, 29% on S, 18% on Zr and 15% on Se, and moves the atoms mostly along a.", "The displacements are rough, since they rest on long waves that slide layers, chains or molecules past one another.", "The remaining notes are on the crystal's structure and ground state.", "The crystal's relaxation moved far from the starting structure."]}, "run_times": {"this_property": ["r²SCAN+rVV10 single point, 33 runs (8 atoms, 144 k-points): 19 to 51 s each on 4 vCPUs, summing to 18 min.", "r²SCAN+rVV10 single point, 96 runs (16 atoms, 72 k-points): 9 to 17 s each on 16 vCPUs (AMD EPYC), summing to 20 min.", "r²SCAN DFPT permittivity and Born charges with their ground state (8 atoms, 150 k-points, 585-point k-mesh for the density and further k-points of its own for the field's response): 1.8 min on 16 vCPUs (Intel Xeon).", "phonopy, phonon spectrum and thermal properties from given force constants (8 atoms): 2 s on 4 vCPUs (AMD EPYC).", "phonopy, phonon density of states from given force constants (8 atoms): 2 s on 4 vCPUs (AMD EPYC).", "phonopy, phonon dispersion from given force constants (8 atoms): 2 s on 4 vCPUs (AMD EPYC).", "Together these used 7.0 vCPU-hours."]}}